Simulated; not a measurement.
{"formula": "Nb2CAs", "space_group": "P6_3/mmc", "property": "the optical frequencies, with the atoms that move in each", "method": {"name": "lattice dynamics at Γ, starting from the crystal as relaxed in r²SCANh", "program": "our DFT code", "run_in": "r²SCANh", "as_run": ["Our DFT code calculated the vibrations at Γ from displacements in r²SCANh, for the relaxed crystal. No second code here has checked a metal's vibrations in a hybrid."], "in_general": "The harmonic frequencies at the zone centre of the primitive cell are calculated in the ground state's own method and magnetic order, for a metal or an insulator. They leave out the longitudinal shift, anharmonicity and the rest of the zone, so they can't show that a crystal is stable. Against 15 or more crystals' measurements, r²SCAN's and HSE06's highest frequency was typically 2 or 3% off, more if soft. Our DFT code gives the force constants, or VASP the forces on displaced atoms, from which our own scripts take them. The scripts impose the crystal's symmetry and the acoustic sum rule, and find the modes."}, "notes": ["Our DFT code calculated the vibrations at Γ from displacements in r²SCANh, for the relaxed crystal. No second code here has checked a metal's vibrations in a hybrid."], "structure": {"cell": {"a": 3.335, "c": 11.84}, "sites": [["Nb", "4f", "1/3", "2/3", 0.5942], ["C", "2a", 0, 0, 0], ["As", "2c", "1/3", "2/3", 0.25]], "relaxed_in": "r²SCANh", "starting_structure": "a calculated one from the Materials Project"}, "values": {"lowest_optical_vibration_at_Γ_in_cm⁻¹": 116, "highest_vibration_at_Γ_without_the_longitudinal_shift_in_cm⁻¹": 609}, "notes_on_the_results": {"notes": ["Optical vibrations at Γ in cm⁻¹, each with the element that has the largest share of its kinetic energy: 116 (×2, 94% Nb), 135 (×2, 65% As), 163 (97% Nb), 197 (58% As), 198 (×2, 100% Nb), 210 (×2, 72% As), 242 (×2, 65% Nb), 256 (71% As), 283 (58% Nb), 289 (100% Nb), 540 (96% C), 548 (97% C), 602 (×2, 94% C), 609 (×2, 94% C).", "Each element's frequency in cm⁻¹, if one of its atoms moved in every primitive cell, all in step, with the other atoms held, as a root mean square over sites and directions: Nb 206, C 571 and As 198. That leaves out the forces between an atom and its own copies, the nearest 3.3 Å away, so an atom that moved alone could be far faster. The root mean square of all the frequencies at Γ, with the three acoustic ones as zero, is 335 cm⁻¹."]}, "run_times": {"this_calculation": ["Our DFT code, r²SCANh finite-difference Γ-point phonons with their ground state (8 atoms, 1,125 k-points): 28 min on 32 vCPUs (Intel Xeon).", "Our DFT code, r²SCAN single point with band energies (8 atoms, 576 k-points, bands at 184 k-points): 22 s on 4 vCPUs (Intel Xeon).", "Together these used 15 vCPU-hours."]}}